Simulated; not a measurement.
{"what": "The passage of one Ru atom through graphene with a four-atom hole (one C and its three neighbours) whose 6 rim atoms each carry one H.", "series": ["Metals through graphene with a four-atom hole (one C and its three neighbours) whose 6 rim atoms each carry one H (the metal changes)", "Ru through openings in graphene (the opening changes)"], "method": "Plane-wave PAW DFT in our DFT code, with a smooth cutoff about 510 eV, Gaussian smearing of 0.05 eV, a dipole correction and a search for lower electronic states at each minimum and top. Structures, and every value that names no other method, are from r²SCAN+rVV10 on a shifted 2×2 k-mesh, at its own lattice constant. The values of HSE06+rVV10, rev-vdW-DF2, RPBE are single points at those structures, and not their own minima or saddles. HSE06's rVV10 has our DFT code's own fitted damping. RPBE has no dispersion. Each value under energies includes the change that r²SCAN+rVV10 gave on a shifted 4×4 k-mesh. The periodic cell is neutral, with one guest, and the sheet free-standing, with no substrate, metal film or field. Energies are static, with no zero-point or thermal terms, and with collinear spin and no spin–orbit coupling.", "search": "The learned potential PET-MAD-S 1.6 proposed the structures: it dropped the atom on up to ten spots of each face (or of one, where they're alike) and put it at 16 random places in the sheet, all within 3.0 Å of the defect's middle, and relaxed 2 ways through, of which 1 had its minima relaxed in DFT. The minima and tops given here were then relaxed in r²SCAN+rVV10, with every atom free and the cell fixed, the tops by a climbing elastic band. The atom was also dropped into the widest channel in r²SCAN+rVV10 itself. The path is the lowest over all those hops, which may be joined through copies by symmetry. Hops that looked far lower than the highest weren't climbed. No path was tried on which the atom stays behind in place of one of the sheet's, so a lower route may exist.", "lab_check": "The barriers are unchecked, as we found no measured one for a metal's passage through a known opening. Against related measurements, mostly on supported sheets or bulk crystals, r²SCAN+rVV10 missed two of our marks. Taking a top under the free atom's energy plus 0.3 eV as passable, it gave 4 of 5 reported outcomes (3 of them inferred with DFT's help), but not the only one that was blocked, Au at bilayer silica. For K on graphene it gave a binding 46% (0.46 eV) stronger, and a height just over 7% lower, than those on graphite, against marks of 25% and 7%. It met our marks on 6 bond lengths in graphene's holes (1.2% off on average; 4 are EXAFS fits of N-doped carbon powders) and on adatoms' sites and magnetism (5 of 6 right, but not Co's site).", "known_errors": "The search can miss a lower path or minimum. A second one, with other random starts and twice the effort, moved 5 of 58 random cases' barriers by over 0.1 eV: one down by 0.4 eV (53%), and four up by 8 to 14%. Another learned potential led DFT to a barrier over 0.1 eV lower in 2 of 27 (by 4 to 5%), and to such a deeper minimum in 1 of 28 (by 7% of its binding). Cells about twice as large moved 10 barriers by 0.05 eV on average (1.5% of their mean, but 45% of the smallest), and their binding energies by up to 7%, though the cases that depend most on the k-mesh weren't among them. In 4 cases VASP, on the same structures, differed by up to 0.02 eV in the barrier (at most 8%) and up to 0.13 eV in the binding energy (29% of that one).", "definitions": "A minimum counts if the guest has pulled none of the sheet's atoms from its place and lies within 3.8 Å of the defect's axis, or else only where no other was found. A landing is the lowest such one that an atom dropped from that side relaxed into, which can lie within the sheet, or at which the proposed paths stopped at over 0.5 Å from the middle on that side, if the way from there has the same top. A barrier is the path's top over that landing, so it leaves out the energy to get away again afterwards. The binding energy is the free atom's and the empty sheet's, less that of the deepest minimum that counts, which needn't lie on the path. A height is over the sheet's middle plane, as that lies about the atom. The solid metal is hcp Ru.", "empty_sheet": {"cell": "C68H6", "unstrained_lattice_constant_A": 2.455, "faces_are_alike": true, "widest_straight_channel_radius_to_the_nuclei_A": 1.66, "buckling_A": 1.85, "cell_moment_muB": {"r²SCAN+rVV10": 2.0, "HSE06+rVV10": 2.0, "rev-vdW-DF2": 2.0, "RPBE": 2.0}, "work_function_of_the_upper_face_eV": 4.23, "about": "This is the lowest form that was found from starts near the plain cut. One whose atoms have hopped to other sites could be lower.", "largest_move_as_the_opening_relaxed_A": 1.59}, "free_atom_moment_muB": {"r²SCAN+rVV10": 4.0, "HSE06+rVV10": 4.0, "rev-vdW-DF2": 4.0, "RPBE": 4.0}, "outcome": "There is no barrier to give, as no path gave a reliable top.", "energies": {"binding_energy_eV": {"r²SCAN+rVV10": 2.76, "HSE06+rVV10": 2.56, "rev-vdW-DF2": 3.54, "RPBE": 2.59}, "deepest_minimum_over_the_solid_metal_eV": {"r²SCAN+rVV10": 3.91}, "deepest_minimum_over_an_adatom_on_the_perfect_sheet_eV": {"r²SCAN+rVV10": -1.32, "HSE06+rVV10": -1.2, "rev-vdW-DF2": -1.72, "RPBE": -1.67}}, "agreement": {"binding_energy": "The 4 functionals span 0.98 eV (36% of r²SCAN+rVV10's value), and agree on the sign."}, "landing_from_above": {"height_A": 1.27, "nearest_neighbours_A": {"C": [2.06, 2.06, 2.14, 2.15, 2.19]}, "guest_hirshfeld_moment_muB": 0.0, "guest_bader_charge_e": 0.52, "largest_move_of_a_sheet_atom_A": 1.96, "cell_moment_muB": {"r²SCAN+rVV10": 0.0, "HSE06+rVV10": 0.0, "rev-vdW-DF2": 0.0, "RPBE": 0.0}, "work_function_of_the_upper_face_eV": 4.0}, "lower_minimum_with_an_atom_of_the_sheet_out_of_its_place": {"under_the_deepest_that_counts_eV": 0.08, "height_A": -1.01, "from_the_axis_A": 1.27, "nearest_neighbours_A": {"H": [1.56], "C": [1.93, 2.0, 2.38]}, "sheet_bonds_opened": ["C–H from 1.08 to 2.44 Å"]}, "path": {"about": "From above to below, in r²SCAN+rVV10, without the finer mesh. Energies count from the landing from above, and the images' include the smearing's entropy.", "steps": [{"minimum_eV": 0.0, "height_A": 1.27, "nearest_neighbours_A": {"C": [2.06, 2.06, 2.14, 2.15, 2.19]}}, {"hop": "climbed", "top_eV": 0.72, "images_height_A": [1.27, 1.25, 1.04, 1.12, 1.34, 1.12, 0.72, 0.72], "images_eV": [0.0, 0.27, 0.42, 0.51, 0.69, 0.72, 0.45, 0.4], "images_cell_moment_muB": [0.0, 0.0, 2.0, 2.0, 0.0, 0.0, 0.0, 0.0]}, {"minimum_eV": 0.4, "height_A": 0.72, "nearest_neighbours_A": {"H": [1.8], "C": [1.98, 2.21, 2.25, 2.35]}}, {"hop": "climbed", "top_eV": 0.54, "images_height_A": [0.72, 0.78, 0.79, 0.88, 0.99], "images_eV": [0.4, 0.4, 0.54, 0.19, 0.13], "images_cell_moment_muB": [0.0, 0.0, 0.0, 0.0, 0.0]}, {"minimum_eV": 0.13, "height_A": 0.99, "nearest_neighbours_A": {"H": [1.56], "C": [1.94, 2.01]}}, {"hop": "its band gave no reliable top"}, {"minimum_eV": 0.13, "height_A": -0.99, "nearest_neighbours_A": {"H": [1.56], "C": [1.94, 2.01]}}, {"hop": "a copy of another by symmetry", "top_eV": 0.54, "images_height_A": [-0.99, -0.88, -0.79, -0.78, -0.72], "images_eV": [0.13, 0.19, 0.54, 0.4, 0.4], "images_cell_moment_muB": [0.0, 0.0, 0.0, 0.0, 0.0]}, {"minimum_eV": 0.4, "height_A": -0.72, "nearest_neighbours_A": {"H": [1.8], "C": [1.98, 2.21, 2.25, 2.35]}}, {"hop": "a copy of another by symmetry", "top_eV": 0.72, "images_height_A": [-0.72, -0.72, -1.12, -1.34, -1.12, -1.04, -1.25, -1.27], "images_eV": [0.4, 0.45, 0.72, 0.69, 0.51, 0.42, 0.27, 0.0], "images_cell_moment_muB": [0.0, 0.0, 0.0, 0.0, 2.0, 2.0, 0.0, 0.0]}, {"minimum_eV": 0.0, "height_A": -1.27, "nearest_neighbours_A": {"C": [2.06, 2.06, 2.14, 2.15, 2.19]}}], "crosses_this_far_from_the_axis_A": 0.7}, "structures": {"about": "Cartesian positions in Å, from r²SCAN+rVV10, of the guest and of 24 of the sheet's atoms about its way.", "cell": [[14.728, 0.0, 0.0], [-7.364, 12.755, 0.0], [0.0, 0.0, 14.0]], "empty": ["C -1.37 2.21 0.92", "C 2.46 -4.27 -0.30", "C 1.23 -2.29 -0.92", "C 2.45 -2.87 -0.54", "C 2.52 0.05 -0.02", "C 3.68 -0.70 -0.20", "C 1.30 2.16 0.02", "C 2.51 1.45 0.00", "C 1.24 3.54 0.20", "C 3.68 -2.13 -0.35", "C 4.92 0.01 -0.15", "C 3.73 2.15 0.00", "C -2.43 -2.83 -0.25", "C -2.55 0.05 0.67", "C -2.54 1.46 0.68", "C 0.00 -4.30 -0.33", "C -1.23 -2.23 -0.67", "C -0.01 -2.93 -0.68", "H -1.23 -1.19 -0.97", "H -1.65 -0.47 0.97", "H -0.54 1.70 1.38", "H 0.41 1.59 -0.18", "H 1.58 -0.44 0.17", "H 1.20 -1.31 -1.38"], "landing_from_above": ["Ru 2.12 -1.23 0.67", "C -1.32 2.19 0.81", "C 2.46 -4.29 -0.27", "C 1.19 -2.23 -0.87", "C 2.45 -2.90 -0.63", "C 2.52 0.09 -0.85", "C 3.74 -0.67 -0.63", "C 1.30 2.18 -0.38", "C 2.50 1.49 -0.43", "C 1.23 3.54 0.02", "C 3.70 -2.13 -0.56", "C 4.94 0.01 -0.26", "C 3.71 2.15 -0.13", "C -2.45 -2.83 0.00", "C -2.55 0.05 0.80", "C -2.52 1.45 0.72", "C 0.00 -4.29 -0.15", "C -1.24 -2.22 -0.40", "C -0.04 -2.91 -0.45", "H -1.25 -1.19 -0.72", "H -1.65 -0.46 1.10", "H -0.43 1.65 1.12", "H 0.40 1.67 -0.70", "H 1.91 -0.10 -1.73", "H 1.05 -1.60 -1.74"]}, "run_times": ["relaxation with r²SCAN+rVV10 in our DFT code (2 atoms): 4 s on 8 vCPUs (AMD EPYC).", "starting structures, relaxed by the learned potential PET-MAD-S 1.6 (74 atoms): 132 s on 4 vCPUs (AMD EPYC).", "r²SCAN+rVV10 relaxations in our DFT code, with searches for lower electronic states, 21 runs (74 to 75 atoms): 217 to 2,088 s each on 16 vCPUs (AMD EPYC, Intel Xeon).", "a search for resting places and paths, by the learned potential PET-MAD-S 1.6 (75 atoms): 1,722 s on 8 vCPUs (AMD EPYC).", "r²SCAN+rVV10 climbing elastic band in our DFT code, with a search for lower electronic states at its top, 4 runs (75 atoms): 739 to 4,481 s each on 16 vCPUs (AMD EPYC).", "single points in our DFT code, with searches for lower electronic states, by r²SCAN+rVV10, rev-vdW-DF2, RPBE, 3 runs (1 to 75 atoms): 44 to 587 s each on 16 vCPUs (AMD EPYC).", "HSE06+rVV10 single point in our DFT code, started from r²SCAN+rVV10's, with searches for lower electronic states, 3 runs (1 to 75 atoms): 16 to 61 s each on one H200.", "r²SCAN+rVV10 relaxation of the solid metal in our DFT code (2 atoms): 12 s on 8 vCPUs (AMD EPYC)."]}